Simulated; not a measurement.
{"formula": "BiSbSe3", "space_group": "Pnma", "property": "point defect", "of": {"defect": "Te on Sb's site"}, "method": {"name": "r²SCAN+rVV10 supercell at one k-point, searched from several starting structures in PBEsol, corrected for its size, and set against HSE06's band edges", "program": "VASP 6.6.1, with our DFT code for the band edges and the permittivity, and pydefect 0.10.1 for the correction", "known_error": "Twenty donors' levels were 0.15 eV from measured ones on average, but the seven deeper than 0.1 eV were 0.4 off and the worst 1.4; formation energies were 0.5 eV off for Schottky and Frenkel pairs, nearly all in halides, and a like calculation of neutral oxygen vacancies was 0.8 eV off."}, "notes": ["Charges from +1 to −1 were calculated, in a supercell of 60 atoms whose images lie 11.6 Å apart. There, at one mean-value k-point, away from Γ, VASP relaxed eleven defect structures with PBEsol, and then, with r²SCAN+rVV10, the best at each charge that the defect held. A relaxation stops, often at its first step in the second functional, once it is predicted to gain under 4 meV more in the first or 8 meV in the second, and that gain is counted. One that runs out of steps may have up to 50 meV left. The size correction (after Kumagai and Oba) uses a static permittivity of 16 to 128 by axis.", "Only the nearest neighbours are listed, so longer bonds may be left out.", "The remaining notes are on the crystal's structure and ground state.", "The ground state's band edges weren't searched for again with spin–orbit coupling, so its gap with that may be too wide. The ground state's two gaps alone don't show whether spin–orbit coupling has inverted the bands.", "Without spin–orbit coupling, the gap in r²SCAN+rVV10 of a compound of Pb, Bi or Po can be far wider than the real one, as it is in PbTe and Bi₂Te₃.", "With spin–orbit coupling a gap in r²SCAN+rVV10 is usually too narrow, unless the bands are inverted, so it needn't be nearer the real one than the gap without."], "values": {"host_band_gap_eV": 1.34, "stable_charges": [1, -1], "transition_levels": [{"charges": "+1/-1", "above_valence_band_eV": 1.07, "below_conduction_band_eV": 0.27}], "formation_energy_with_fermi_level_at_valence_band_top_eV": {"+1": -0.47, "0": 0.7, "-1": 1.67}, "formation_energy_with_fermi_level_in_mid_gap_eV": 0.2, "growth_for_these_energies": {"favours_the_defect": "most", "chemical_potentials_from_elements_at_0_K_eV": {"Te": -0.02, "Sb": -0.71}, "in_equilibrium_with": ["the phases into which the crystal would decompose, in its place", "solid Sb₂Se₃ from the Materials Project", "solid SbSe₂ (structure by analogy)", "solid Te₂Se from our own calculations"]}, "capture_of_a_carrier": {"charge_before": -1, "captures": "hole", "zero_phonon_line_eV": 0.97, "relaxation_energy_eV": 0.31, "mean_phonon_energy_meV": 11, "huang_rhys_factor": 29.2, "classical_barrier_to_nonradiative_capture_eV": 0.35, "emission_peak_if_radiative_eV": 0.66, "emission_width_at_300_K_eV": 0.3}}, "structure": {"cell": {"a": 11.902, "b": 4.065, "c": 11.578}, "sites": [["Bi", "4c", 0.0098, 0.25, 0.1671], ["Sb", "4c", 0.3517, 0.25, 0.9546], ["Se", "4c", 0.0543, 0.25, 0.6293], ["Se", "4c", 0.2105, 0.25, 0.3049], ["Se", "4c", 0.3728, 0.25, 0.5556]], "relaxed_in": "r²SCAN+rVV10", "starting_structure": "a calculated one from the Materials Project"}, "ground_state": {"method": "r²SCAN+rVV10", "program": "our DFT code", "energy_above_hull_meV_per_atom": 5, "magnetic_order": "none"}, "notes_on_the_results": {"notes": ["Aligned by the mean electrostatic potential, HSE06's valence-band top lies 0.18 eV below r²SCAN+rVV10's, and its conduction-band bottom 0.10 eV above r²SCAN+rVV10's, whose gap is 1.06 eV with the supercell's settings. These values leave out spin–orbit coupling, which narrows the ground state's gap by 0.29 eV. Unless it is said below, a deep level stays put while those edges move, so its depth changes by that edge's shift.", "The level (+1/−1) takes more than one electron at once (negative U), and there the charge 0 lies 0.10 eV higher.", "At a charge of +1, it has 5 Se at 2.55 to 3.08 Å, where Sb had 5 Se at 2.60 to 3.08 Å. At a charge of −1, it has 4 Se at 2.66 to 3.08 Å, where Sb had 5 Se at 2.60 to 3.08 Å (of which 1 Se is now 3.40 Å away), and lies 0.3 Å off the site.", "These energies put the crystal 5 meV per atom above its competing phases of other formulas, which is within the functional's error, so it is taken as level with them, which narrows the chemical potentials' range or fixes them.", "At a charge of −1 the defect can capture a hole from the valence-band top, which frees 0.97 eV. The atoms then move, by 4.8 amu^½ Å in mass-weighted distance, and give 0.31 eV to phonons, so the emission peaks at 0.66 eV. Of that relaxation, 0.08 eV is the correction for the cell's size, mostly for the ions' polarisation beyond it. The motion and its forces are only those within the cell. By the forces that set off that motion, the phonons' mean energy is 11 meV, and so the Huang–Rhys factor is 29. That makes the band 0.13 eV wide at half its height in the cold, and 0.30 eV at 300 K. The two states' parabolas cross 0.35 eV up, which is the classical barrier to capture without light. Any error in HSE06's gap passes into these energies. This capture is at the level (0/−1), 0.97 eV above the valence-band top and 0.37 eV below the conduction-band bottom. That isn't among the levels above, since the state at a charge of 0 misses being stable by 0.10 eV where it comes nearest. In that state, with one unpaired electron and 66% of the atoms' spin on one Te and one Se, it has 5 Se at 2.68 to 3.06 Å, where Sb had 5 Se at 2.60 to 3.08 Å. Stiff modes rule the phonons' mean energy, so the Huang–Rhys factor is a lower bound. In our tests in GaN, this method's emission peaks were 0.15 to 0.9 eV too low.", "With the Fermi level less than 0.47 eV above the valence-band top its energy is below zero, so it would form until it had pushed the Fermi level back."]}, "run_times": {"this_property": ["Our DFT code, r²SCAN single point (20 atoms, 20 k-points): 20 s on 4 vCPUs (Intel Xeon 6975P-C).", "Our DFT code, r²SCAN single point (20 atoms, 84 k-points): 15 s on 16 vCPUs (AMD EPYC).", "Our DFT code, r²SCAN single point with band energies, 3 runs (20 atoms, 20 k-points): from 13 s (bands at 22 k-points) to 21 s (bands at 54 k-points) on 16 vCPUs (AMD EPYC), summing to 50 s.", "Our DFT code, r²SCAN single point with band energies, 3 runs (20 atoms): from 18 s (20 k-points, bands at 10 k-points) to 28 s (32 k-points, bands at 4 k-points) on 4 vCPUs, summing to 72 s.", "Our DFT code, HSE06 single point with band energies (20 atoms, 32 k-points, bands at 3 k-points): 4.4 min on 32 vCPUs (AMD EPYC).", "Our DFT code, r²SCAN DFPT Γ-point phonons, permittivity and Born charges with their ground state (20 atoms, 40 k-points, further k-points of its own for the field's response): 49 min on 4 vCPUs (AMD EPYC 7R43).", "pydefect, finite-size charge corrections, 12 runs: 2 to 4 s each on 4 vCPUs (AMD EPYC), summing to 38 s.", "Its runs, timed or not, include those on the perfect crystal, and any on an element, but not those behind its hull of competing phases."]}}